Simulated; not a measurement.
{"formula": "CaNi5", "space_group": "Imma", "property": "magnetocrystalline anisotropy and orbital moments", "method": {"name": "r²SCAN with spin–orbit coupling, in the projected form, by second variation, summed by tetrahedra, without the spins' canting", "program": "dft", "known_error": "On 20 ferromagnetic metals in our tests, given their measured structures and orders, it had the measured easy direction for 16 and the anisotropy constant within a factor of two for 10, but another order can reverse its sign. r²SCAN has no unique form for spins that can tilt. On 60 random magnets with small cells, in the DFT code but with smearing, older PAW data and coarser k-meshes, the spin–orbit part in its multicollinear form, which we trust less, differed from the projected form's by a median of 21%, and had the other sign for 6."}, "notes": ["The anisotropy field is 2K/M, the magnetic hardness is √(K/μ₀M²), and the bound on the energy product is for a coercivity as large as that field.", "The anisotropy is for 0 K, and includes the dipolar energy. We haven't tested the orbital moments against measurements.", "An element's sites are numbered as they come in the structure.", "The remaining notes are on the crystal's structure and ground state.", "r²SCAN can give a metal moments that are too large, or that the real one lacks, and can choose the wrong order."], "values": {"anisotropy_constant_MJ_per_m3": 0.85, "anisotropy_energy_meV_per_magnetic_atom": 0.085, "easy_axis": "a", "direction_is_clear_of_the_k_point_error": true, "anisotropy_field_T": 5.7, "magnetic_hardness_parameter": 2.75, "bound_on_the_energy_product_kJ_per_m3": 28, "spin_magnetisation_T": 0.38, "orbital_moments_μB": {"spins along a": {"Ca": -0.002, "Ni1": 0.048, "Ni2": 0.048, "Ni3": 0.049}, "spins along c": {"Ca": -0.001, "Ni1": 0.037, "Ni2": 0.043, "Ni3": 0.053}}}, "structure": {"cell": {"a": 7.777, "b": 8.459, "c": 4.884}, "sites": [["Ca", "4e", 0, 0.25, 0.748], ["Ni", "4c", 0.25, 0.25, 0.25], ["Ni", "8f", 0.251, 0, 0], ["Ni", "8h", 0, 0.0833, 0.2469]], "relaxed_in": "r²SCAN", "starting_structure": "a calculated one from the Materials Project"}, "ground_state": {"method": "r²SCAN", "program": "dft", "energy_above_hull_meV_per_atom": 1, "magnetic_order": "ferromagnetic"}, "notes_on_the_results": {"notes": ["Spin–orbit coupling is added to the collinear state by second variation. In r²SCAN the spin moments within atomic spheres are Ca −0.05, Ni1 0.63, Ni2 0.62, Ni3 0.58 μB.", "The easiest direction is a. Spins along c cost 0.085 meV per magnetic atom more, and along b, the hardest, 0.086. The barrier between the first two is K = 0.85 MJ/m³, to within about 0.12 from the k-points and how they are summed.", "In meV per magnetic atom, the energy along c less that along a is made of +0.107 from spin–orbit coupling in second variation with smearing, −0.023 from removing the smearing and +0.002 from the dipolar fields between the atoms (without a sample's shape). Half the change in each element's spin–orbit energy is Ca +0.001, Ni +0.106. That splits what two elements cause together equally between them, and would add up to the first part if second order were exact.", "Orbital moments are means over a site's atoms, projected on orthogonalised (Löwdin) atomic orbitals, in second variation, and positive where parallel to the atom's spin.", "The dipolar part is summed over the spin density of the run without spin–orbit coupling. It leaves out each atom's field on itself, taking an atom to be all the points that lie nearest to it.", "In its projected form, r²SCAN sees the spin density only along the direction that is being tested, so a tilt of the spins away from that direction has no exchange field. Symmetry lets the spins cant when they lie along some of these directions. The projected form leaves out the energy of that canting, which can exceed the whole anisotropy, and reverse its sign.", "The finest k-mesh has 9,720 points. The directions' energies are summed on it by tetrahedra, which have no smearing but converge more slowly with the k-mesh. The density, the spin and orbital moments and the elements' shares have a Gaussian smearing of 0.1 eV. The PAW data and the cutoff, of 528 eV, are the defaults of the DFT code.", "The remaining notes are on the crystal's structure and ground state.", "The crystal's structure is within 0.1 Å of space group P6/mmm."]}, "run_times": {"this_property": ["r²SCAN single point (12 atoms, 360 k-points, spin-polarised): 40 s on 8 vCPUs (Intel Xeon).", "NumPy and SciPy, dipolar sum over the spin density: 6 s on 8 vCPUs (Intel Xeon).", "r²SCAN single point with force-theorem magnetic anisotropy, continued from the converged state, 2 runs (12 atoms, 360 k-points, spin-polarised): 8.3 min (2,880-point k-mesh for the non-self-consistent bands) and 22 min (9,720-point k-mesh for the non-self-consistent bands) on 8 vCPUs (Intel Xeon).", "Together these used 4.2 vCPU-hours."]}}